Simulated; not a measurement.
{"subject": "Segregation of N as an interstitial to the metastable form of the coincidence interface of RuAl(110) with O-terminated α-quartz SiO2(0001)", "series": ["Guests as interstitials at the metastable form of the coincidence interface of RuAl(110) with O-terminated α-quartz SiO2(0001), in which the guest changes", "N as an interstitial at the interfaces of RuAl (CsCl type), in which the other material or the faces that meet changes"], "method": "Plane-wave PAW r²SCAN, at a cutoff of 540 eV, with no spin–orbit coupling, zero-point energy or entropy. The periodic cell has 234 sites and one guest for every 1.26 nm² of the interface, 8.4 Å from its images. Its size is fixed, and its second interface, whose atoms are held, is 13.8 Å away across the RuAl. The learned potential PET-MAD proposed forms at the interface from 66 starts. r²SCAN relaxed 6 of those forms, mostly the likeliest to be lowest. The perfect crystal, in a cell of 128 sites, was searched likewise. The potential also started the guest on the host's sites, with that atom pushed into a hole or onto the face, and in further holes. Forms that DFT found lower from those are included. Throughout, the perfect crystal included, the guest is an added atom. It may prefer another sort of site, which isn't compared here. A guest beside a vacancy wasn't tried, and a large one may lie lower there. Nor was it tried on the sites of the SiO2 or inside that, where it may lie lower. Relaxations ran to 0.015 eV/Å, looser than the program's default, on 3 k-points with a Gaussian smearing of 0.25 eV. Each energy is a single point on 19 k-points, at a smearing of 0.15 eV, with a search for lower electronic states, extrapolated to no smearing. In those the program solves a few k-points and interpolates to the rest, which isn't its default, and the search's trials take a coarser mesh. The other cells' meshes are about as dense. The other methods are such single points on r²SCAN's lowest structures, scaled to their own volume of RuAl: PBEsol (510 eV, lengths × 0.9975) and RPBE (510 eV, lengths × 1.0131). Neighbours are an element's atoms up to 1.25 times as far as its nearest. A segregation energy is a form's energy less that of the guest's lowest form in the perfect crystal, so a negative one means that the interface binds it. Whether the guest would dissolve or precipitate isn't tested.", "known_errors": "In our tests on 6 cases at interfaces, twice the area moved the lowest segregation energy by 0.04 eV on average (8% of the mean size, and at most 0.11 eV), and the change in the work of separation by 0.07 eV on average (8% of the mean size, and at most 0.18 eV). Harder searches on other potentials found a form over 0.05 eV lower, in the bulk or at the interface, in none of 20 random cases, and on the faces in 4 of 20. None of those tests had a compound wire or SiO2. An added guest in a conducting compound has many forms. ", "lab_check": "Too few measurements could be compared to pass or fail our segregation energies at interfaces. Against the only one, a loosely measured enthalpy at Al's interface with Al₂O₃, r²SCAN bound the guest too weakly, by 57% of the measured size.", "clean_interface": {"method": "r²SCAN", "surface_cells_of_wire_and_partner": [10, 6], "angle_between_their_shortest_lattice_vectors_deg": 0.0, "wire_strain_percent": 0, "partner_principal_strains_percent": [1.1, -1.0], "wire_thickness_A": 13.8, "partner_thickness_A": 10.8, "wire_atoms_in_a_full_layer": 20, "wire_atoms_added_at_the_interface": 12, "wires_outer_layers": [{"atoms": 12, "spacing_from_the_partners_first_layer_A": 1.1}], "pairs_across_the_interface": {"Al-O": {"shortest_A": 1.73, "within_2.24_A": {"pairs_per_nm2": 11.9, "mean_A": 1.87}}, "Al-Si": {"shortest_A": 2.62, "within_2.78_A": {"pairs_per_nm2": 0.8, "mean_A": 2.62}}, "Ru-O": {"shortest_A": 2.02, "within_2.54_A": {"pairs_per_nm2": 5.6, "mean_A": 2.19}}, "Ru-Si": {"shortest_A": 2.67, "within_3.08_A": {"pairs_per_nm2": 1.6, "mean_A": 2.83}}}, "work_of_separation_J_m2": 5.75, "parted_face": "The faces keep the interface's own arrangement or number of atoms, so they aren't both perfect.", "work_of_adhesion_against_a_perfect_face_J_m2": 5.1, "work_of_parting_one_layer_within_the_wire_J_m2": 2.83, "bonds_that_the_partners_bare_face_formed_A": {"O-O": [1.45, 1.61, 1.61, 1.62, 1.62]}, "partner": "Every layer of it has distorted, by 0.16 to 1.11 Å.", "doubts": ["Some of these results are doubtful; see the notes after them."], "found_by": "learned potentials' searches over translations and the number of the wire's formula units, with the lowest forms relaxed in r²SCAN. The orientation and termination were chosen, and the interface was kept sharp.", "antisites": "The clean interface already has Ru on sites of the crystal's Al (0.5 to 2.6 Å from the plane). Sites here are named by their atoms in the clean cell. So a guest or vacancy in such an atom's place is really on the other sublattice, and its binding includes that antisite's removal, while the other element in its place restores the crystal's order.", "notes_on_the_results": {"doubts": ["It has an electronic state 0.21 eV a cell below the one in which it was relaxed."]}}, "doubts": ["Some of these results are doubtful; see the notes after them."], "in_the_perfect_crystal": [{"form": "interstitial", "r²SCAN": {"nearest_site_of_the_clean_cell_A": 1.49, "guest_to_neighbours_A": {"Al": [1.83, 1.83], "Ru": [2.1, 2.1, 2.1, 2.1]}, "guest_Voronoi_volume_A3": 8.0, "largest_move_of_the_host_A": 0.33, "guest_Bader_charge_e": -1.76}}], "at_the_interface": [{"form": "interstitial, 0.4 Å from the plane", "such_places_per_nm2": 0.79, "r²SCAN": {"nearest_site_of_the_clean_cell_A": 1.52, "guest_to_neighbours_A": {"Al": [1.85], "Ru": [1.9, 2.02, 2.03]}, "guest_Voronoi_volume_A3": 12.2, "largest_move_of_the_host_A": 0.35, "guest_Bader_charge_e": -1.35, "segregation_energy_eV": -1.79}}, {"form": "interstitial, 1.3 Å from the plane", "such_places_per_nm2": 0.79, "r²SCAN": {"nearest_site_of_the_clean_cell_A": 1.9, "guest_to_neighbours_A": {"Al": [1.83, 1.9], "Ru": [2.05, 2.14]}, "guest_Voronoi_volume_A3": 13.2, "largest_move_of_the_host_A": 0.76, "guest_Bader_charge_e": -1.77, "segregation_energy_eV": -1.29}}, {"form": "interstitial, 0.6 Å from the plane", "such_places_per_nm2": 0.79, "r²SCAN": {"nearest_site_of_the_clean_cell_A": 1.77, "guest_to_neighbours_A": {"Ru": [1.87, 1.99, 2.02], "Al": [1.92]}, "guest_Voronoi_volume_A3": 12.2, "largest_move_of_the_host_A": 0.22, "guest_Bader_charge_e": -1.24, "segregation_energy_eV": -1.22}}, {"form": "interstitial, 0.5 Å from the plane", "such_places_per_nm2": 0.79, "r²SCAN": {"nearest_site_of_the_clean_cell_A": 1.68, "guest_to_neighbours_A": {"Al": [1.83, 1.85], "Ru": [1.97, 2.08]}, "guest_Voronoi_volume_A3": 11.1, "largest_move_of_the_host_A": 0.72, "guest_Bader_charge_e": -1.69, "segregation_energy_eV": -0.94}}, {"form": "interstitial, 1.2 Å from the plane", "such_places_per_nm2": 0.79, "r²SCAN": {"nearest_site_of_the_clean_cell_A": 1.9, "guest_to_neighbours_A": {"Al": [1.86, 1.93], "Ru": [2.1, 2.17]}, "guest_Voronoi_volume_A3": 13.3, "largest_move_of_the_host_A": 0.23, "guest_Bader_charge_e": -1.74, "segregation_energy_eV": -0.84}}, {"form": "interstitial, 1.5 Å from the plane", "such_places_per_nm2": 0.79, "r²SCAN": {"nearest_site_of_the_clean_cell_A": 1.8, "guest_to_neighbours_A": {"Ru": [1.92, 1.95, 1.98], "Al": [2.06]}, "guest_Voronoi_volume_A3": 14.6, "largest_move_of_the_host_A": 0.72, "guest_Bader_charge_e": -1.15, "segregation_energy_eV": -0.83}}], "lowest_form": {"segregation_energy_eV": {"r²SCAN": -1.79, "PBEsol": -1.71, "RPBE": -1.78}, "agreement": "The methods agree on the sign. In r²SCAN, PBEsol and RPBE the interface binds the guest. They span 0.08 eV, or 4% of the largest."}, "cohesion": {"method": "The cell is parted between its two materials by 13 Å of vacuum, with a dipole correction, and relaxed. The change in the work of separation is the guest's energy on the faces less that in its lowest form at the interface (Rice and Wang's measure), so a positive one strengthens it and a negative one embrittles it. This is ideal brittle parting, with no plasticity, and it matters only as far as the guest gathers there. r²SCAN relaxed 4 of the potential's forms on the faces. The two materials stay joined at the cell's second interface.", "lab_check": "This sort missed its lab check, of the sign of a guest's effect on adhesion. With the guest in the lowest form that counted on either face, r²SCAN (in some cases r²SCAN+rVV10) had the right sign in 12 of 13 cases where it lowers a measured adhesion, and in 6 of 11 where it raises one (3 of 11 before we found values on oxides' faces unsound, and stopped counting them). With the guest kept on the wire's face those were 9 of 13 and 9 of 11. Most of the measurements are loose, and a bare face can be far more reactive than a real one.", "doubts": ["The bare oxygen-rich face is far more reactive than a real one, and the lowest way of pairing its oxygens wasn't searched for.", "Some of these results are doubtful; see the notes after them."], "with_the_guest_on_the_face_of_the_wire": {"form": "added, in the outermost plane of the face of RuAl, near a site of Al, whose atom it has pushed out", "r²SCAN": {"site_without_the_guest": {"neighbours": "4 Ru at a mean 2.62 Å and 3 Al at a mean 2.99 Å"}, "guest_to_the_pushed_atom_A": 3.38, "guest_off_that_site_A": 1.37, "guest_to_neighbours_A": {"Ru": [1.86, 1.88, 1.99]}, "largest_move_of_the_host_but_for_the_pushed_atom_A": 0.25, "guest_Bader_charge_e": -0.89, "change_in_work_function_eV": -0.01, "segregation_energy_eV": -1.73}, "change_in_work_of_separation_eV_per_guest": {"r²SCAN": 0.07, "PBEsol": -0.22, "RPBE": -0.25}, "at_this_coverage": {"r²SCAN": {"J_m2": 0.01, "percent_of_the_clean_work": 0.2}}, "agreement": "The methods disagree on the sign. In PBEsol and RPBE it lowers the work of this parting, which may not be the easiest. In r²SCAN it raises the work of this parting, which may not be the easiest. They span 0.32 eV, or 128% of the largest."}, "with_the_guest_on_the_face_of_the_other_material": "No value is given. That parting may be the easier one.", "notes_on_the_results": {"doubts": ["In r²SCAN, PBEsol and RPBE, on the faces, the cell without the guest is magnetic, and the guest can change its moments.", "The clean RuAl parts more easily within itself, so this isn't where the joint would break, and its own atoms may also gain by staying on the other face.", "So its faces are metastable, and the value of a guest that disturbs them is unsure by up to about 2.1 eV."]}}, "structure": {"about": "The lowest form at the interface, relaxed in r²SCAN, in Å, from the guest outwards. The interface is normal to z.", "cell": [[0.0, 8.436, 0.0], [-14.914, 0.0, 0.0], [-0.378, -0.368, 24.604]], "atoms": "N 0.00 0.00 0.00; Al -1.74 -0.64 0.09; Ru 1.90 0.00 0.03; Ru 0.32 1.97 -0.28; Ru 0.24 -0.06 -2.01; O -2.51 0.66 1.24; O 2.28 -1.56 1.32; O -0.42 1.00 2.94; O -2.05 -2.21 0.97; Si -1.61 1.76 2.12; Al -1.35 1.96 -2.21; O -1.10 2.91 1.10; O 0.20 -1.53 2.95; Al -1.31 -2.12 -2.34; Si 1.25 -2.47 2.16; Al 1.63 -2.17 -2.26; Al 1.91 2.08 -2.15; Ru -2.88 -0.08 -2.10; O 0.42 -3.42 1.16; O 3.60 0.59 1.19; Si 0.19 -0.20 3.85; Ru 3.21 -0.06 -2.19; Ru 3.34 -2.17 -0.30; Al -3.90 0.91 -0.07; Al -1.08 -3.90 0.24; Al -1.26 -0.05 -4.29; Ru 1.72 -4.19 -0.45; Si -3.32 -2.55 2.01; Ru 0.07 4.12 -2.18; Al 1.73 -0.04 -4.33; O 1.69 0.09 4.40; Ru 0.25 2.07 -4.23; O -2.50 2.57 3.19; Al 4.75 0.75 -0.23; Ru 0.23 -2.16 -4.31; O 3.03 2.82 2.64; Si 4.16 1.81 2.10; O -4.14 -1.25 2.55; O 2.17 -3.24 3.25; O -0.74 -0.50 5.14; O -2.60 -3.22 3.29; Al -4.25 -2.26 -2.22; O -4.71 2.31 0.81; Ru -2.65 4.15 -2.03; Al -4.25 2.19 -2.39; Ru -2.73 2.06 -4.33; O -3.19 0.13 4.57; Ru -2.78 -2.16 -4.34; Ru 4.75 2.20 -2.25; O -4.32 -3.52 1.26; O 5.15 2.37 0.92; Ru 3.25 2.07 -4.30; Al 4.75 -2.12 -2.54; Ru 3.19 -2.18 -4.37; Ru 3.36 4.22 -2.21; Si -4.53 -0.23 3.75; Al -4.39 3.94 -0.17; Ru -5.59 0.00 -2.06; O -0.59 3.99 4.42; Ru 5.63 -2.01 -0.34; Si -2.16 3.89 4.06; O -5.12 1.11 3.10; Al -4.25 -0.03 -4.39; O 5.03 1.28 3.34; Si 2.85 3.88 3.87; Si -2.22 -0.33 5.76; Si 2.77 -0.37 5.54; Al -1.29 4.18 -4.42; Al 1.71 4.16 -4.35; O 1.87 3.32 5.03; O 5.65 -1.25 2.77; Ru 0.23 -0.05 -6.42; Al 4.73 -0.05 -4.35; O 4.21 -0.66 4.88; Si -5.89 1.91 1.93; Ru 6.20 -0.07 -2.10; Al 5.42 3.86 -0.01; Si 5.43 -0.17 3.94; Si 0.42 3.67 5.65; Al -1.23 2.06 -6.40; O -0.13 2.37 6.44; O 2.35 -1.76 6.25; Al -1.25 -2.16 -6.44; O 5.82 -3.50 1.38; Al 1.70 2.06 -6.43; Ru -2.73 -0.05 -6.45; Al 1.72 -2.15 -6.46; Al -7.10 -0.16 -0.07; O -6.97 1.02 1.20; O -2.76 -1.72 6.38; Ru 3.22 -0.03 -6.45; O -2.99 3.76 5.43; O 2.88 0.81 6.63; O -2.17 0.78 6.94; Al -4.24 4.17 -4.29; Si 6.67 -2.31 2.11; O -5.60 -0.83 4.79; Ru -5.70 -2.15 -4.34; Ru -5.77 2.07 -4.33; Ru -5.89 4.18 -2.20; O 0.47 -3.52 6.67; O 4.31 -4.28 4.51; O -7.41 -1.63 0.89; Ru 0.24 4.17 -6.46; Al 4.78 4.19 -4.44; O -6.60 3.20 2.58; Al -7.15 -2.04 -2.29; Al -7.26 2.00 -2.17; Ru 6.24 2.06 -4.31; Si -1.13 1.83 7.58; Si 1.41 -2.41 7.39; Ru 6.38 -4.18 -2.24; Ru 6.26 -2.13 -4.42; Al -4.26 2.05 -6.41; Al -4.24 -2.15 -6.46; O 0.54 -1.22 8.03; Ru -2.77 4.16 -6.46; Al 4.72 2.07 -6.43; Al 4.69 -2.15 -6.49; O 6.80 0.04 4.76; Ru 3.21 4.15 -6.45; O -5.50 -4.12 4.68; Si -4.53 3.84 5.88; Al -7.19 -0.04 -4.28; O 5.03 2.31 6.30; O -4.97 2.37 6.36; O -7.32 -2.86 3.30; Si 3.95 1.77 7.39; Si 5.45 3.70 5.58; Al -1.22 -0.05 -8.55; Ru -5.74 -0.04 -6.46; Si -3.60 -2.36 7.60; Al 1.70 -0.04 -8.57; Ru 0.23 2.07 -8.53; Ru 0.25 -2.16 -8.57; O -0.28 1.15 8.76; Si -6.87 4.13 3.87; Ru 6.21 -0.03 -6.43; Si -6.93 -0.57 5.67; O -1.98 3.04 8.23; O 6.87 3.52 4.82; O -4.59 -3.53 7.09; Ru -2.76 2.05 -8.50; O 3.20 3.03 8.04; Ru -2.74 -2.16 -8.55; Si 0.31 -0.25 9.31; Ru 3.24 2.04 -8.53; Ru 3.19 -2.14 -8.57; O 2.24 -3.11 8.59; O 5.54 -3.59 6.71; Al -7.21 4.19 -4.47; O -4.53 -1.25 8.29; O -2.57 -2.90 8.71; Al -4.24 -0.06 -8.57; Ru -5.71 4.17 -6.48; O -6.67 0.47 6.88; Al -1.27 4.17 -8.57; Al 1.74 4.16 -8.58; Si -5.90 1.73 7.50; Al 4.73 -0.07 -8.59; O 4.63 0.96 8.60; O -7.37 -1.98 6.30; Al -7.19 -2.15 -6.48; Al -7.21 2.07 -6.48; O 5.66 -1.31 8.04; Ru 6.21 4.17 -6.52; O -4.96 1.27 8.75; Si 6.51 -2.52 7.42; O -0.79 -0.98 10.26; O 1.61 0.03 10.23; Al -4.25 4.17 -8.58; Si 2.81 3.98 9.28; Ru -5.73 2.05 -8.56; Si -2.08 -4.27 9.37; Si -4.65 -0.14 9.43; Ru -5.75 -2.15 -8.56; Al 4.67 4.19 -8.59; Si 5.35 -0.32 9.27; Ru 6.17 2.07 -8.57; Ru 6.21 -2.16 -8.57; Ru 0.21 0.03 -10.82; Al -1.36 2.11 -10.55; Al -1.19 -2.16 -10.61; O 1.77 3.21 10.27; Al 1.82 2.09 -10.56; O -3.36 -0.07 10.44; O -6.90 2.85 8.06; Ru -2.70 -0.08 -10.67; Al 1.72 -2.17 -10.72; O -0.77 -4.13 10.31; Ru 3.20 -0.06 -10.69; Al -7.26 -0.04 -8.56; O 4.45 -1.09 10.41; Ru 0.24 4.14 -10.70; Al -4.19 2.03 -10.58; O -3.13 3.69 10.57; Al -4.31 -2.12 -10.60; O 4.02 -4.03 10.30; Al -1.84 -0.44 11.63; Al 4.68 -2.16 -10.62; Ru -2.80 4.22 -10.73; Al 4.70 2.05 -10.71; O -7.58 -3.16 8.64; Ru 3.21 4.17 -10.74; Al -7.19 4.16 -8.62; Al 1.47 -0.70 11.88; O -5.80 -0.53 10.55; Ru -0.30 -2.52 11.81; O 6.61 0.23 10.12; Ru 2.52 1.69 11.73; Ru -5.79 -0.03 -10.69; Ru -0.16 1.55 12.12; Si -7.05 3.90 9.28; O -5.71 -4.18 10.14; Ru 6.22 -0.07 -10.77; Ru 3.08 -2.59 11.79; Ru -3.15 1.70 11.94; Al -1.57 3.66 11.91; Al 1.31 3.97 11.86; Al 4.26 -0.14 11.95; Ru -3.18 -2.64 12.03; O 6.80 3.31 10.36; Ru -5.69 4.12 -10.77; Al -4.59 -0.47 12.04; Ru 6.16 4.18 -10.70; Al -4.71 3.72 11.57; Al -7.21 -2.17 -10.68; Al 4.33 3.53 11.87; Al 7.62 2.08 -10.62; Ru 6.01 1.67 11.75; Ru 5.72 -2.45 11.91; Ru -6.05 -2.56 11.84; Ru -6.10 1.66 12.03; Al -7.53 -0.52 11.61; Al 7.22 3.95 11.99"}, "notes_on_the_results": {"doubts": ["The clean interface is only metastable. ", "In r²SCAN, at the interface, the final single point has forces of up to 0.48 eV/Å, so the form may lie somewhat lower.", "In r²SCAN and RPBE, at the interface, the cell without the guest is magnetic, which may be an artefact."]}, "run_times": ["relaxations with the learned potential PET-MAD, which propose the guest's sites, 4 runs (128 to 234 atoms): 101 to 1,199 s each on 16 vCPUs (AMD EPYC, Intel Xeon).", "r²SCAN relaxation, 2 runs (128 to 129 atoms): 159 to 203 s each on 8 vCPUs (AMD EPYC).", "r²SCAN single point, with a search for lower electronic states, in the DFT code, 4 runs (128 to 235 atoms): 33 to 286 s each on one H100.", "r²SCAN single point, with a search for lower electronic states, in the DFT code (129 atoms): 379 s on 16 vCPUs (AMD EPYC).", "PBEsol stresses of the perfect crystal, for its lattice, in the DFT code (2 atoms): 5 s on 16 vCPUs (AMD EPYC).", "PBEsol single point, with a search for lower electronic states, in the DFT code (129 atoms): 112 s on 16 vCPUs (AMD EPYC).", "PBEsol single point, with a search for lower electronic states, in the DFT code, 5 runs (128 to 235 atoms): 25 to 123 s each on one H200.", "RPBE stresses of the perfect crystal, for its lattice, in the DFT code (2 atoms): 5 s on 16 vCPUs (AMD EPYC).", "RPBE single point, with a search for lower electronic states, in the DFT code (129 atoms): 293 s on 16 vCPUs (AMD EPYC).", "RPBE single point, with a search for lower electronic states, in the DFT code, 5 runs (128 to 235 atoms): 24 to 135 s each on one H200.", "r²SCAN relaxation, 7 runs (234 to 235 atoms): 402 to 537 s each on 16 vCPUs (AMD EPYC, Intel Xeon).", "r²SCAN relaxation, 7 runs (234 to 235 atoms): 18 to 60 s each on one H100.", "r²SCAN single point, with a search for lower electronic states, in the DFT code, 7 runs (234 to 235 atoms): 165 to 313 s each on one H200.", "r²SCAN relaxation, 4 runs (234 to 235 atoms): 51 to 61 s each on one H200.", "PBEsol single point, with a search for lower electronic states, in the DFT code (235 atoms): 123 s on one H100.", "RPBE single point, with a search for lower electronic states, in the DFT code (235 atoms): 181 s on one H100."]}